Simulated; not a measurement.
{"formula": "CsYSnI6", "space_group": "P312", "property": "Mössbauer parameters", "of": {"nucleus": "119Sn"}, "method": {"name": "r²SCAN+rVV10", "program": "dft", "known_error": "In our tests its isomer shifts missed 27 measured ones by 0.12 mm/s on average, and its splittings were typically a quarter off, and too large for tin(II)."}, "notes": ["The parameters are for atoms at rest. Velocities are for the γ ray of 23.87 keV. The splitting has the sign of eQVzz, for the excited level's tabulated quadrupole moment Q of −132 mb (Stone, IAEA, INDC(NDS)-0833, 2021).", "The isomer shift is against CaSnO₃ or SnO₂, from the density at the nucleus by a straight line that is fitted to the measured shifts of 27 sites. How well it ranks similar crystals hasn't been tested.", "Spin–orbit coupling is left out, which can move the gradients at and beside Sn and I. In our tests it moved some heavy elements' by next to nothing, and Bi's in Bi₂Se₃ by over half.", "The remaining notes are on the crystal's structure and ground state.", "The gap of a halide in r²SCAN+rVV10 is typically 25 to 35% too narrow, by our tests.", "With spin–orbit coupling a gap in r²SCAN+rVV10 is usually too narrow, so it needn't be nearer the real one than the gap without."], "structure": {"cell": {"a": 8.068, "c": 7.876}, "sites": [["Cs", "1a", 0, 0, 0], ["Y", "1d", "1/3", "2/3", 0.5], ["Sn", "1f", "2/3", "1/3", 0.5], ["I", "6l", 0.0121, 0.3879, 0.2709]], "relaxed_in": "r²SCAN+rVV10", "starting_structure": "a calculated one from the Alexandria database"}, "values": {"sites": {"Sn": {"isomer_shift_mm_per_s": 4.03, "quadrupole_splitting_mm_per_s": 0.06, "Vzz_1e21_V_per_m2": -0.78, "asymmetry": 0, "Vzz_axis": "along c"}}}, "ground_state": {"method": "r²SCAN+rVV10", "program": "dft", "energy_above_hull_meV_per_atom": 44, "magnetic_order": "none"}, "notes_on_the_results": {"notes": ["By Löwdin's projections, Sn's valence shell holds 1.96 s and 1.65 p electrons, of which the p orbital along the axis of Vzz holds 0.55 electrons, and the two across it 0.55 each on average. These counts move charge from anions to cations, so they compare only between sites with like neighbours, and to about 0.03 electron. In our tests an imbalance of under 0.2 electron followed the gradient poorly. In a few test crystals an s electron was worth about +3.6 mm/s of shift, and a p electron −0.4."]}, "run_times": {"this_property": ["r²SCAN+rVV10 single point with electric field gradients (9 atoms, 5×5×5 k-mesh): 34 s on 4 vCPUs (Intel Xeon).", "r²SCAN+rVV10 single point (9 atoms, 5×5×5 k-mesh): 83 s on 4 vCPUs (Intel Xeon).", "Together these used 7.8 vCPU-minutes."]}}